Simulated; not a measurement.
{"formula": "Sr8P5H", "space_group": "I-4", "property": "Bader charges", "method": {"name": "r²SCAN+rVV10, with Bader's analysis of the density", "program": "our DFT code", "known_error": "In our tests on over 100 crystals, our DFT code's and VASP's mean charges of an element differed by 0.01 e in the median, and by about 0.3 e at most, in perchlorates, where our DFT code's match a calculation with all the electrons."}, "notes": ["A Bader charge is not an oxidation state: in a salt it's usually smaller, and in an alloy it also counts how the atoms share the space.", "Our own script averages the atoms' charges, and gives any maximum of the density on a bond between two like atoms of a non-metal or metalloid to those atoms.", "The remaining notes are on the crystal's structure and ground state.", "The gap in r²SCAN+rVV10 is typically 20 to 30% too narrow, by our tests."], "values": {"mean_charges_e": {"Sr": 1.38, "P": -2.05, "H": -0.82}, "mean_basin_volumes_Å3": {"Sr": 20.7, "P": 40.1, "H": 22.1}}, "structure": {"cell": {"a": 9.172, "c": 9.235}, "sites": [["Sr", "8g", 0.0678, 0.1788, 0.3052], ["Sr", "8g", 0.0714, 0.3111, 0.9297], ["P", "2a", 0, 0, 0], ["P", "8g", 0.1317, 0.2489, 0.6188], ["H", "2c", 0, 0.5, 0.25]], "relaxed_in": "r²SCAN+rVV10", "starting_structure": "a calculated one from the Alexandria database"}, "ground_state": {"method": "r²SCAN+rVV10", "program": "our DFT code", "energy_above_hull_meV_per_atom": 28, "magnetic_order": "none"}, "run_times": {"this_property": ["Our DFT code, r²SCAN+rVV10 single point with Bader charges (14 atoms, 96 k-points): 52 s on 4 vCPUs (Intel Xeon)."]}}